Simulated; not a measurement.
{"formula": "Na2LiNpBr6", "space_group": "R3", "property": "band gap", "method": {"name": "HSE06, without phonons or spin–orbit coupling", "program": "dft", "known_error": "We have no test on such magnets, and in our tests on four magnetic dioxides of actinides HSE06 missed the measured gap by 0.3 eV on average."}, "notes": ["The least direct gap is taken within one spin.", "Spin–orbit coupling, which is left out, splits a partly filled f shell, and may change this gap markedly.", "Coordinates of k are in the reciprocal axes of the conventional cell.", "The remaining notes are on the crystal's structure and ground state.", "A partly filled 5f shell has several states in r²SCAN, and a calculation can end in one that is up to 0.1 eV per atom above the lowest, with another gap and another ranking of the magnetic orders.", "The ground state's moments on neptunium are the spins alone, without the orbital moments that spin–orbit coupling brings. The real moments on neptunium, and their order, may be quite different, or they may vanish.", "r²SCAN puts the filled 5f levels of neptunium too high and the empty ones too low, so the real gap may be much wider than r²SCAN's, as it was by 1.5 to 2 eV in our tests of three dioxides.", "r²SCAN+rVV10 can choose the wrong magnetic order, or give one to a crystal that really has none."], "caution": "The crystal's structure or ground state is in some doubt; see the notes after the results.", "values": {"band_gap_eV": 3.74, "gap_type": "indirect, but nearly direct", "valence_top_at": "Γ", "conduction_bottom_at": "zone-boundary point k = (0.5, 0, 0.5)", "least_direct_gap_eV": 3.76, "least_direct_gap_at": "Γ", "band_gap_with_spin_orbit_eV": null}, "structure": {"cell": {"a": 7.196, "c": 19.681}, "sites": [["Na", "3a", 0, 0, 0], ["Na", "3a", 0, 0, 0.4978], ["Li", "3a", 0, 0, 0.1986], ["Np", "3a", 0, 0, 0.692], ["Br", "9b", 0.0287, 0.6877, 0.2654], ["Br", "9b", 0.0391, 0.3536, 0.7707]], "relaxed_in": "r²SCAN+rVV10", "starting_structure": "a calculated one from the Alexandria database"}, "ground_state": {"method": "r²SCAN+rVV10", "program": "dft", "energy_above_hull_meV_per_atom": 49, "band_gap_eV": 1.89, "band_gap_with_spin_orbit_eV": 1.85, "magnetic_order": "ferromagnetic", "kind_of_order_is_decided_in_this_method": false}, "notes_on_the_results": {"notes": ["Both edges belong to the majority spin.", "HSE06 with spin–orbit coupling isn't set up here for magnets. The change that the coupling makes in r²SCAN+rVV10 would leave a gap of 3.70 eV, but what it does to this partly filled shell there needn't hold in HSE06.", "The remaining notes are on the crystal's structure and ground state.", "The magnetic order is undecided, since the lowest states are too close to rank with confidence. The spins lie 7.2 Å or more apart and hardly couple, so they would be paramagnetic at all but the lowest temperatures."]}, "run_times": {"this_property": ["HSE06 single point with band energies, 2 runs (10 atoms, 3×3×3 k-mesh, bands at 4 k-points, spin-polarised): 2.5 to 2.6 min each on 16 vCPUs (Intel Xeon).", "PBEsol+U single point, 3 runs (10 atoms, 2×2×2 k-mesh, spin-polarised): 9 to 41 s each on 4 vCPUs (Intel Xeon), summing to 71 s.", "PBEsol+U search for the lowest filling of the orbitals (10 atoms, 2×2×2 k-mesh, spin-polarised, light settings): 1.8 min on 4 vCPUs (Intel Xeon).", "Together these used 94 vCPU-minutes."]}}